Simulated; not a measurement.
{"formula": "NaLi2Mg2SbO6", "space_group": "C2/m", "property": "spin–orbit splittings at the band edges", "method": {"name": "r²SCAN with spin–orbit coupling", "program": "dft", "known_error": "In our tests on 11 semiconductors with no atom heavier than tellurium, r²SCAN's split-off energies were typically 5% under the measured ones (in Carrier and Wei, arXiv:cond-mat/0403409), while its gaps are usually too narrow, and its spin splittings have had only one test against measurement (Sakano et al., arXiv:1205.3005)."}, "notes": ["The bands, and so the gap, were made self-consistent with spin–orbit coupling, with no atom moved.", "The crystal has an inversion, which with time reversal keeps every level twofold, so no band's spins are split.", "Coordinates of k are in the reciprocal axes of the conventional cell.", "The remaining notes are on the crystal's structure and ground state.", "The gap in r²SCAN is typically 20 to 30% too narrow, by our tests."], "structure": {"cell": {"a": 5.262, "b": 9.089, "c": 5.298, "beta": 107.38}, "sites": [["Na", "2a", 0, 0, 0], ["Li", "4g", 0, 0.3354, 0], ["Mg", "4h", 0, 0.1679, 0.5], ["Sb", "2d", 0, 0.5, 0.5], ["O", "4i", 0.2518, 0, 0.7167], ["O", "8j", 0.2197, 0.3386, 0.7194]], "relaxed_in": "r²SCAN", "starting_structure": "a calculated one from the Open Quantum Materials Database"}, "values": {"r²SCAN_gap_without_the_coupling_eV": 4.46, "r²SCAN_gap_with_the_coupling_eV": 4.47, "valence_top_at": "near k = (0.39, 0.43, −0.12)", "conduction_bottom_at": "Γ", "valence_spin_splitting_meV": 0, "valence_spin_splitting_coefficient_α_eV_Å": 0, "conduction_spin_splitting_meV": 0, "conduction_spin_splitting_coefficient_α_eV_Å": 0}, "ground_state": {"method": "r²SCAN", "program": "dft", "energy_above_hull_meV_per_atom": 22, "magnetic_order": "none"}, "notes_on_the_results": {"notes": ["Without the coupling, neither edge is a threefold level that lies clear of the other bands, so no split-off energy is given."]}, "run_times": {"this_property": ["r²SCAN+SOC single point with band energies (12 atoms, 84 k-points, with a search for the band edges over many further k-points): 12 s on 16 vCPUs (Intel Xeon)."]}}